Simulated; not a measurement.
{"formula": "Gd2Cu2O2TeSe", "space_group": "P4mm", "property": "relaxed structure and formation energy", "method": {"name": "r²SCAN", "program": "dft", "known_error": "On compounds other than oxides and halides in our tests, it missed measured formation enthalpies by 0.06 eV per atom and volumes by 1.6% on average. Its competing phases and elements may have used any of our builds. Put on one zero, their energies agreed within 0.13 meV per atom in nine of ten, but about one magnetic run in fifty ended in another state."}, "notes": ["A learned potential took the relaxation's first steps, and DFT finished it. No distortion of lower symmetry was looked for, except any that an order of spins or orbitals brings, so the crystal may be unstable against one.", "The values with spin–orbit coupling rest on a further run, with no atom moved and the spins started along c. All the others leave it out.", "The hull is built from a list of measured and predicted phases of these elements, in the same method. Most of those were relaxed by a learned potential and then loosely by DFT, which in a few left the potential's cell as it was.", "In our tests the cohesive energies of 22 transition metals missed by 0.4 eV per atom on average, and a compound carries its elements' errors in proportion.", "A label such as Gd1 counts that element's sites, in the structure's order.", "Our list of phases has no other structure of this formula, so none was compared.", "The gap in r²SCAN is typically 20 to 30% too narrow, by our tests.", "With spin–orbit coupling a gap in r²SCAN is usually too narrow, so it needn't be nearer the real one than the gap without.", "r²SCAN can choose the wrong magnetic order, or give one to a crystal that really has none."], "caution": "Some of these results are doubtful; see the notes after them.", "values": {"formation_energy_eV_per_atom": -2.064, "energy_above_hull_meV_per_atom": 49, "cohesive_energy_eV_per_atom": 5.35, "band_gap_eV": 1.47, "gap_is_direct": true, "least_direct_gap_eV": 1.47, "density_g_per_cm3": 7.92, "volume_Å3_per_atom": 17.82, "magnetic_order": "ferrimagnetic", "kind_of_order_is_decided_in_this_method": false, "net_moment_μB_per_formula_unit": 0.0, "formation_energy_with_spin_orbit_eV_per_atom": -2.06, "band_gap_with_spin_orbit_eV": 1.32, "dimensions_of_bonding": 3, "is_polar": true, "nearest_neighbours_Å": {"Gd–O": 2.28, "Cu–Se": 2.49, "Cu–Te": 2.66}, "neighbours": {"Gd1": "4 O at 2.29 Å and 4 Se at 3.25 Å", "Gd2": "4 O at 2.28 Å and 4 Te at 3.38 Å [GdO₄Te₄ square antiprism]", "Cu": "2 Se at 2.49 Å, 2 Te at 2.66 Å and 4 Cu at 2.80 Å [CuSe₂Te₂ tetrahedron, angles 96 to 114°]", "O": "4 Gd (2 at 2.28 and 2 at 2.29 Å)", "Te": "4 Cu at 2.66 Å and 4 Gd at 3.38 Å", "Se": "4 Cu at 2.49 Å and 4 Gd at 3.25 Å"}, "shortest_distances_of_other_pairs_Å": {"Gd–Gd": 3.6, "Gd–Cu": 3.71}, "lowest_mixture_of_other_formulas": [{"formula": "Gd2O2Se", "space_group": "P-3m1", "share_of_atoms": 0.625, "formation_energy_eV_per_atom": -3.336, "structure_is_from": "the Materials Project"}, {"formula": "Cu7Te4", "space_group": "P-3m1", "share_of_atoms": 0.344, "formation_energy_eV_per_atom": -0.081, "structure_is_from": "OQMD"}, {"formula": "Cu", "share_of_atoms": 0.031}], "energy_above_that_mixture_meV_per_atom": 49}, "structure": {"cell": {"a": 3.966, "c": 9.062}, "sites": [["Gd", "1a", 0, 0, 0], ["Gd", "1b", 0.5, 0.5, 0.2498], ["Cu", "2c", 0.5, 0, 0.6534], ["O", "2c", 0.5, 0, 0.1254], ["Te", "1a", 0, 0, 0.4578], ["Se", "1b", 0.5, 0.5, 0.8194]], "relaxed_in": "r²SCAN", "before_relaxation": {"source": "a calculated one from the Open Quantum Materials Database", "space_group": "P4mm", "cell": {"a": 3.965, "c": 9}, "sites": [["Gd", "1a", 0, 0, 0], ["Gd", "1b", 0.5, 0.5, 0.2491], ["Cu", "2c", 0.5, 0, 0.6513], ["O", "2c", 0.5, 0, 0.1251], ["Te", "1a", 0, 0, 0.4544], ["Se", "1b", 0.5, 0.5, 0.8204]]}}, "notes_on_the_results": {"notes": ["Through its 4 O and 4 Se, Gd1 shares faces with 4 Gd, edges with 4 Gd and 4 Cu, and corners with 4 Gd and 8 Cu. Through its 4 O and 4 Te, Gd2 shares faces with 4 Gd, edges with 4 Gd and 4 Cu, and corners with 4 Gd and 8 Cu. Through its 2 Te and 2 Se, Cu shares edges with 4 Gd and 4 Cu, and corners with 8 Gd and 4 Cu (Cu–Te/Se–Cu 96 to 106°).", "The formation energy is relative to ferromagnetic hcp Gd, fcc Cu, O₂ molecules, trigonal Te and trigonal Se.", "The magnetic order is undecided, since the lowest states are too close to rank with confidence. Its opposed Gd moments are equal, as in an antiferromagnet, and it counts as ferrimagnetic only because no symmetry relates their sites.", "The band gap is direct, at Γ. Both edges of the gap belong to the spin of the positive moments."]}, "run_times": {"relaxation_and_ground_state": ["The learned potential PET-OMat, first guess at the structure, which DFT may not use (8 atoms): 12 s on 4 vCPUs (AMD EPYC).", "r²SCAN single point, 13 runs (spin-polarised): from 6 s (8 atoms, 64 k-points, light settings) to 66 s (16 atoms, 128 k-points) on 4 vCPUs, summing to 6.2 min.", "r²SCAN relaxation (8 atoms, 64 k-points, spin-polarised, 6 steps): 18 s on 4 vCPUs (AMD EPYC).", "r²SCAN single point with band energies, 3 runs (8 atoms, spin-polarised): from 16 s (75 k-points, bands at 13 k-points) to 26 s (256 k-points, bands at 63 k-points) on 4 vCPUs, summing to 67 s.", "r²SCAN+SOC single point with band energies (8 atoms, 75 k-points, bands at 13 k-points): 36 s on 4 vCPUs (Intel Xeon).", "r²SCAN+SOC single point with band energies (8 atoms, 75 k-points, with a search for the band edges over many further k-points): 6 s on 16 vCPUs (AMD EPYC).", "Together these used 35 vCPU-minutes."]}}